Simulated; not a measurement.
{"formula": "Li3CeSc2Te6", "space_group": "C2/m", "property": "electric field gradients and quadrupole couplings", "method": {"name": "r²SCAN+rVV10", "program": "dft", "known_error": "In our tests on 74 crystals, none a known magnet or with a U, 83 quadrupole couplings lay typically 10% from the measured ones, but small ones can be far off, and in four salts with nearly degenerate d orbitals Fe's Mössbauer splittings were mostly 1.6 to 3 times too large."}, "notes": ["The gradients are for atoms at rest. Vzz is the tensor's principal value of largest size. A coupling is the size of eQVzz/h, for the isotope's tabulated quadrupole moment Q (Stone, IAEA, INDC(NDS)-0833, 2021). A site's number counts its element's sites in the structure's order.", "Spin–orbit coupling is left out, which can move the gradients at and beside Ce and Te. In our tests it moved some heavy elements' by next to nothing, and Bi's in Bi₂Se₃ by over half.", "The gradients are those of the magnetic state, whose order, uneven filling of the orbitals or slight distortion can give a site a gradient or an asymmetry that the structure's symmetry forbids. Where it makes a site's atoms differ, the largest is given. An NQR line leaves out the hyperfine field of that order, which would split it.", "The remaining notes are on the crystal's structure and ground state.", "r²SCAN leaves the 4f electron of trivalent Ce at the Fermi level, which can make an insulator a metal. A partly filled 4f shell has several states in r²SCAN, and a calculation can end in one that is up to 0.1 eV per atom above the lowest.", "Beside the open 4f shell of trivalent Ce, Eu or Yb, the gap in r²SCAN+rVV10 usually opens at the 4f levels, and was 4 to 8 times too narrow in our tests on five oxides.", "r²SCAN+rVV10 can choose the wrong magnetic order, or give one to a crystal that really has none."], "caution": "The crystal's structure or ground state is in some doubt; see the notes after the results.", "structure": {"cell": {"a": 7.391, "b": 12.81, "c": 7.379, "beta": 109.61}, "sites": [["Li", "2a", 0, 0, 0], ["Li", "4g", 0, 0.3377, 0], ["Ce", "2d", 0, 0.5, 0.5], ["Sc", "4h", 0, 0.1674, 0.5], ["Te", "4i", 0.2293, 0, 0.7506], ["Te", "8j", 0.2392, 0.1772, 0.2507]], "relaxed_in": "r²SCAN+rVV10", "starting_structure": "a calculated one from the Alexandria database"}, "values": {"sites": {"Li1": {"Vzz_1e21_V_per_m2": -0.057, "asymmetry": 0.12, "isotope": "7Li", "quadrupole_coupling_size_MHz": 0.056, "highest_NQR_line_MHz": 0.028}, "Li2": {"Vzz_1e21_V_per_m2": 0.03, "asymmetry": 0.17, "isotope": "7Li", "quadrupole_coupling_size_MHz": 0.029, "highest_NQR_line_MHz": 0.015}, "Ce": {"Vzz_1e21_V_per_m2": null}, "Sc": {"Vzz_1e21_V_per_m2": -0.37, "asymmetry": 0.28, "Vzz_axis": "at 59° to its shortest bond (to Te)", "isotope": "45Sc", "quadrupole_coupling_size_MHz": 1.99, "highest_NQR_line_MHz": 0.423}, "Te1": {"Vzz_1e21_V_per_m2": -6.92, "asymmetry": 0.21}, "Te2": {"Vzz_1e21_V_per_m2": -6.57, "asymmetry": 0.33}}}, "ground_state": {"method": "r²SCAN+rVV10", "program": "dft", "energy_above_hull_meV_per_atom": 28, "magnetic_order": "antiferromagnetic", "kind_of_order_is_decided_in_this_method": false}, "notes_on_the_results": {"notes": ["In 10²¹ V/m², Vzz comes out as +1.05 (asymmetry 0.49) at Ce. That isn't given as a value, since the f shell may be partly filled, and this calculation can't be relied on for which of its orbitals are filled.", "The remaining notes are on the crystal's structure and ground state.", "The magnetic order is undecided, since the lowest states are too close to rank with confidence."]}, "run_times": {"this_property": ["r²SCAN+rVV10 single point with electric field gradients (24 atoms, 60 k-points, spin-polarised): 2.3 min on 16 vCPUs (Intel Xeon)."]}}